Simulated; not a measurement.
{"formula": "La3Ni4P4", "space_group": "Immm", "property": "plasma frequency and Fermi velocity", "method": {"name": "r²SCAN", "program": "The DFT code and BoltzTraP2 26.3.1", "known_error": "In our tests on 28 metals, its plasma frequencies missed the measured ones by 13% in the median and were mostly too high, most of all in the magnets Fe and FeSn, at 1.7 and 2.6 times the measured."}, "notes": ["BoltzTraP2 interpolated the bands from 1296 irreducible k-points. The sums over the Fermi surface are at 300 K, without spin–orbit coupling. The plasma frequency is Drude's, unscreened. All electrons are taken to have one mean free path λ, which isn't calculated. Correlations that make electrons heavier are left out."], "values": {"plasma_frequency_eV": 2.38, "rms_fermi_velocity_1e5_m_per_s": 3.0, "resistivity_times_mean_free_path_1e-16_ohm_m2": 27.5, "lowest_plasma_frequency_eV": 1.22, "highest_plasma_frequency_eV": 2.81, "resistivity_times_mean_free_path_along_best_axis_1e-16_ohm_m2": 20.1, "resistivity_times_mean_free_path_along_worst_axis_1e-16_ohm_m2": 92.8}, "structure": {"cell": {"a": 3.988, "b": 4.126, "c": 23.135}, "sites": [["La", "2a", 0, 0, 0], ["La", "4j", 0.5, 0, 0.1511], ["Ni", "4i", 0, 0, 0.2492], ["Ni", "4j", 0.5, 0, 0.4033], ["P", "4i", 0, 0, 0.4473], ["P", "4j", 0.5, 0, 0.3024]], "relaxed_in": "r²SCAN", "starting_structure": "a calculated one from the Alexandria database"}, "ground_state": {"method": "r²SCAN", "program": "dft", "energy_above_hull_meV_per_atom": 35, "magnetic_order": "none"}, "notes_on_the_results": {"notes": ["The plasma frequency is 2.81 eV along b, 2.76 along a and 1.22 along c, with a root mean square of 2.38. On their own k-mesh, these sums have 0.42 states per eV and atom at the Fermi level.", "The resistivity times λ is 20.1 × 10⁻¹⁶ Ω m² along a, 20.6 along b and 92.8 along c, with a harmonic mean of 27.5."]}, "run_times": {"this_property": ["r²SCAN single point with band energies, 7 runs (11 atoms, 240 k-points): from 12 s (bands at 86 k-points) to 41 s (bands at 1,296 k-points) on 16 vCPUs (AMD EPYC), summing to 2.7 min.", "BoltzTraP2, band interpolation and Boltzmann transport, 4 runs (11 atoms, 5 bands): from 2 s (86 irreducible k-points) to 10 s (1,296 irreducible k-points) on 4 vCPUs (AMD EPYC), summing to 18 s.", "Together these used 44 vCPU-minutes."]}}